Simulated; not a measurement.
{"formula": "V3RuRh4", "space_group": "Amm2", "property": "orbital make-up of the electronic states", "method": {"name": "r²SCAN, with Löwdin's projections of the states", "program": "our DFT code", "known_error": "In our tests on 61 crystals, our DFT code and VASP agreed within 0.05 eV on a centre and 1 point on a share nine times in ten, but another choice of orbitals often changes a share by 10 to 60% of itself, and typically moves a centre by 0.1 eV, or by 0.3 for an early metal's d and 0.7 for a metal's p."}, "notes": ["Our DFT code projects the states on free atoms' orbitals, made orthogonal by Löwdin's method, and our own script averages over energy, so counts and shares are approximate.", "A shell's centre is the mean energy of the middle 80% of its filled states, over all its element's atoms, and its marks are the means around their 10% and 90% points. Its count includes its share of the bonds, so a formally empty shell has one too.", "Energies are from the Fermi level, and states are counted down to −12 eV, or −17 for V 3d. A shell may have gaps between its marks, so its centre is a mean and needn't be a level. Weight in a distant band can pull a mark far out, and the centre too.", "Densities of states are of both spins, and are converged to about 5%, except beside narrow peaks and in dips. Those at the Fermi level are averaged over about 0.1 eV, so beside a steep edge they take in its tail.", "The rest of the states lies in shells that aren't named, such as most elements' outer s, or in no orbital, as between the atoms. Most metals' empty p shells aren't projected on, so their neighbours' counts and shares take in part of that weight.", "The remaining notes are on the crystal's structure and ground state.", "r²SCAN can give a metal moments that are too large, or that the real one lacks, and can choose the wrong order."], "caution": "The crystal's structure or ground state is in some doubt; see the notes after the results.", "values": {"filled_shells": {"V 3d": {"electrons_per_atom": 3.8, "centre_eV": -2.0, "lower_mark_eV": -4.7, "upper_mark_eV": -0.3}, "Ru 4d": {"electrons_per_atom": 7.3, "centre_eV": -2.86, "lower_mark_eV": -5.2, "upper_mark_eV": -0.7}, "Rh 4d": {"electrons_per_atom": 8.2, "centre_eV": -3.19, "lower_mark_eV": -5.1, "upper_mark_eV": -1.1}}, "states_at_the_fermi_level_per_eV_per_atom": 0.76, "mean_states_per_eV_per_atom_in_ranges_from_the_fermi_level": {"−1.5 to 0 eV": 1.15, "−0.3 to 0 eV": 0.92, "0 to 0.3 eV": 0.68, "0 to 1.5 eV": 1.02}, "shares_at_the_fermi_level_percent": {"V 3d": 53, "Rh 4d": 25, "Ru 4d": 9, "the rest": 13}, "states_at_the_fermi_level_per_eV_per_atom_of_its_element": {"V 3d": 1.07, "Ru 4d": 0.56, "Rh 4d": 0.38}}, "structure": {"cell": {"a": 4.291, "b": 5.391, "c": 9.324}, "sites": [["V", "2a", 0, 0, 0], ["V", "2a", 0, 0, 0.492], ["V", "2b", 0.5, 0, 0.6722], ["Ru", "2b", 0.5, 0, 0.1636], ["Rh", "4d", 0, 0.2503, 0.7409], ["Rh", "4e", 0.5, 0.2494, 0.9192]], "relaxed_in": "r²SCAN", "starting_structure": "a calculated one, made by putting other elements into a structure from the Materials Project or the Crystallography Open Database and relaxing it with the learned potential PET-OMat"}, "ground_state": {"method": "r²SCAN", "program": "our DFT code", "energy_above_hull_meV_per_atom": 32, "magnetic_order": "antiferromagnetic", "kind_of_order_is_decided_in_this_method": false}, "notes_on_the_results": {"notes": ["Within 1.5 eV of the Fermi level the density of states, per eV and atom and averaged over about 0.1 eV, is highest (1.62) at the upper end of that range. Within 1.5 eV of the Fermi level it is lowest (0.61) at +0.45 eV.", "The remaining notes are on the crystal's structure and ground state.", "The magnetic order is undecided, since the lowest states are too close to rank with confidence."]}, "run_times": {"this_property": ["Our DFT code, r²SCAN single point with density of states (16 atoms, 224 k-points, 1,260-point k-mesh for the density of states, spin-polarised): 3.6 min on 16 vCPUs (AMD EPYC)."]}}